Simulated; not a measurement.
{"formula": "BaCu2Sb2", "space_group": "C2/m", "property": "Mössbauer parameters", "of": {"nucleus": "121Sb"}, "method": {"name": "r²SCAN", "program": "dft", "known_error": "In our tests its isomer shifts missed 16 measured ones by 0.5 mm/s on average, and its quadrupole couplings missed 83 measured ones of various elements, three of them Sb's, by 10% in the median."}, "notes": ["The parameters are for atoms at rest. Velocities are for the γ ray of 37.13 keV. The coupling is eQVzz, for the ground level's tabulated quadrupole moment Q of −543 mb (Stone, IAEA, INDC(NDS)-0833, 2021).", "The isomer shift is against InSb, from the density at the nucleus by a straight line that is fitted to the measured shifts of 16 sites. In our tests that line put InSb itself at +0.47 mm/s, and not at zero. How well it ranks similar crystals hasn't been tested.", "Spin–orbit coupling is left out, which can move the gradients at and beside Sb. In our tests it moved some heavy elements' by next to nothing, and Bi's in Bi₂Se₃ by over half."], "structure": {"cell": {"a": 12.234, "b": 4.483, "c": 4.687, "beta": 110.71}, "sites": [["Ba", "2a", 0, 0, 0], ["Cu", "4i", 0.2473, 0, 0.8324], ["Sb", "4i", 0.3585, 0, 0.4233]], "relaxed_in": "r²SCAN", "starting_structure": "a guess, made by putting other elements into another crystal's structure, and relaxing or resizing it with learned potentials"}, "values": {"sites": {"Sb": {"isomer_shift_mm_per_s": 0.14, "quadrupole_coupling_mm_per_s": -11.42, "Vzz_1e21_V_per_m2": 26.1, "asymmetry": 0.24, "Vzz_axis": "along a"}}}, "ground_state": {"method": "r²SCAN", "program": "dft", "energy_above_hull_meV_per_atom": 0, "magnetic_order": "none"}, "notes_on_the_results": {"notes": ["By Löwdin's projections, Sb's valence shell holds 1.64 s and 3.78 p electrons, of which the p orbital along the axis of Vzz holds 1.08 electrons, and the two across it 1.35 each on average. These counts move charge from anions to cations, so they compare only between sites with like neighbours, and to about 0.03 electron. In our tests such counts followed large changes of a gradient, but not always those of about 10%. In a few test crystals an s electron was worth about −19 mm/s of shift, and a p electron +1."]}, "run_times": {"this_property": ["r²SCAN single point with electric field gradients, 2 runs (5 atoms): 15 s (3,240 k-points) and 31 s (1,620 k-points) on 16 vCPUs.", "r²SCAN single point (5 atoms, 880 k-points): 65 s on 4 vCPUs (Intel Xeon).", "Together these used 17 vCPU-minutes."]}}